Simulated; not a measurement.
{"formula": "MoMnPt6", "space_group": "P4/mmm", "property": "magnetic moments under pressure", "method": {"name": "r²SCAN, from cells of slightly less and more volume with the shape and atoms relaxed, at 0 K", "program": "dft", "known_error": "In our tests of r²SCAN on three strongly magnetic metals, the net moment's fall with pressure was within 12% of the measured one in two of them, but three times too small in YFe₂, and in 29 crystals whose d ln m/d ln V was 1 or more, another meta-GGA found no magnetic order in half, and typically differed by a factor of two in the rest."}, "notes": ["The values leave out spin–orbit coupling.", "The remaining notes are on the crystal's structure and ground state.", "r²SCAN can give a metal moments that are too large, or that the real one lacks, and can choose the wrong order."], "structure": {"cell": {"a": 3.932, "c": 7.842}, "sites": [["Mo", "1a", 0, 0, 0], ["Mn", "1b", 0, 0, 0.5], ["Pt", "1c", 0.5, 0.5, 0], ["Pt", "1d", 0.5, 0.5, 0.5], ["Pt", "4i", 0, 0.5, 0.2456]], "relaxed_in": "r²SCAN", "starting_structure": "a calculated one, made by putting other elements into a structure from the Materials Project or the Crystallography Open Database and relaxing it with the learned potential PET-OMat"}, "values": {"log_moment_slope_with_log_volume": 0.24, "hydrostatic_bulk_modulus_GPa": 250}, "ground_state": {"method": "r²SCAN", "program": "dft", "energy_above_hull_meV_per_atom": 14, "magnetic_order": "ferromagnetic"}, "notes_on_the_results": {"notes": ["With 2% less and more volume (steps of 0.02 in ln V), and the shape and atoms relaxed, in the same magnetic order, the pressure changes by +5.27 and −4.74 GPa, which is a bulk modulus of 250 GPa. Each 1% of volume changes a by 0.33% and c by 0.34%.", "The integral of the spin density's size, which is 0.78 μB per atom, changes by −0.52% when squeezed and by +0.45% when stretched, so d ln m/d ln V is 0.24. The net moment changes by −0.020 and +0.015 μB per formula unit."]}, "run_times": {"this_property": ["r²SCAN relaxation in a fixed cell, 5 runs (8 atoms, 810 k-points, spin-polarised): from 14 s (1 step) to 26 s (3 steps) on 16 vCPUs (Intel Xeon), summing to 1.7 min."]}}